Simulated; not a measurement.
{"formula": "PaNiBN", "space_group": "P4/nmm", "property": "plasma frequency and Fermi velocity", "method": {"name": "r²SCAN", "program": "The DFT code and BoltzTraP2 26.3.1", "known_error": "In our tests on 28 metals, its plasma frequencies missed the measured ones by 13% in the median and were mostly too high, most of all in the magnets Fe and FeSn, at 1.7 and 2.6 times the measured."}, "notes": ["BoltzTraP2 interpolated the bands from 4752 irreducible k-points. The sums over the Fermi surface are at 300 K, without spin–orbit coupling. The plasma frequency is Drude's, unscreened. All electrons are taken to have one mean free path λ, which isn't calculated. Correlations that make electrons heavier are left out.", "In reality an actinide's 5f bands are much changed by spin–orbit coupling and by correlation, which are left out, so these figures are only a rough guide wherever those bands reach the Fermi level.", "These are the figures of the magnetic order that is given, and can change much with that order.", "The remaining notes are on the crystal's structure and ground state.", "Few compounds of Pa have been made, so a missing competing phase is likelier than usual.", "DFT can miss strong correlation in the 5f bands of protactinium, so the real states at the Fermi level may be quite different."], "caution": "The crystal's structure or ground state is in some doubt; see the notes after the results.", "structure": {"origin_choice": 2, "cell": {"a": 3.539, "c": 7.431}, "sites": [["Pa", "2c", 0.25, 0.25, 0.3189], ["Ni", "2a", 0.75, 0.25, 0], ["B", "2c", 0.25, 0.25, 0.8426], ["N", "2c", 0.25, 0.25, 0.6383]], "relaxed_in": "r²SCAN", "starting_structure": "a calculated one from the Open Quantum Materials Database"}, "values": {"plasma_frequency_eV": 2.62, "rms_fermi_velocity_1e5_m_per_s": 3.16, "resistivity_times_mean_free_path_1e-16_ohm_m2": 24.0, "lowest_plasma_frequency_eV": 0.76, "highest_plasma_frequency_eV": 3.16, "resistivity_times_mean_free_path_along_best_axis_1e-16_ohm_m2": 16.6, "resistivity_times_mean_free_path_along_worst_axis_1e-16_ohm_m2": 230}, "ground_state": {"method": "r²SCAN", "program": "dft", "energy_above_hull_meV_per_atom": 1, "magnetic_order": "antiferromagnetic"}, "notes_on_the_results": {"notes": ["The plasma frequency is 3.16 eV in the ab plane and 0.76 along c, with a root mean square of 2.62. On their own k-mesh, these sums have 0.31 states per eV and atom at the Fermi level.", "The resistivity times λ is 16.6 × 10⁻¹⁶ Ω m² in the ab plane and 230 along c, with a harmonic mean of 24.0.", "The remaining notes are on the crystal's structure and ground state.", "DFT often gives a metal weak moments that the real one lacks, so this one's may not be real."]}, "run_times": {"this_property": ["r²SCAN single point with band energies, 23 runs (16 atoms, 484 k-points, spin-polarised): from 12 s (bands at 56 k-points) to 37 s (bands at 320 k-points) on 16 vCPUs (AMD EPYC), summing to 10 min.", "BoltzTraP2, band interpolation and Boltzmann transport, 5 runs (16 atoms, 18 bands): from 5 s (112 irreducible k-points) to 31 s (1,805 irreducible k-points) on 4 vCPUs (AMD EPYC), summing to 56 s.", "BoltzTraP2, band interpolation and Boltzmann transport (16 atoms, 18 bands, 4,752 irreducible k-points): 1.9 min on 32 vCPUs (Intel Xeon).", "Together these used 3.8 vCPU-hours."]}}